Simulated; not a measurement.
{"title": "Co-reactant's ligand exchange, on α-cristobalite SiO₂(101) with 4.9 single silanols per nm²: first HfCp(NMe₂)₃ binds at O–H and loses NMe₂ as HNMe₂; and in this step H₂O replaces the grafted group's NMe₂ with OH, releasing HNMe₂, helped by one H₂O from the gas, which passes the proton on", "sort": "co-reactant's ligand exchange", "process": "Steps of this sort occur in a co-reactant's half-cycle of atomic layer deposition. These molecules and this surface are one of many combinations that were calculated for comparison, and need not be a working process.", "equation": "O–Hf(C₅H₅)(NMe₂)₂* + H₂O + H₂O → O–Hf(C₅H₅)(NMe₂)(OH)* + HNMe₂ + H₂O", "notation": "A star marks what is bound to the surface. The atoms before a grafted atom count the surface's hydrogens that its ligands have taken, and it may be bonded to more. Cp is cyclopentadienyl and NMe₂ is dimethylamido. Energies from the gas include the helping molecule's own adsorption.", "surface": "α-cristobalite SiO₂(101) with 4.9 single silanols per nm², carrying the product of O–H* + HfCp(NMe₂)₃ → O–Hf(C₅H₅)(NMe₂)₂* + HNMe₂. Its Hf atom is bonded to one O of the face's own", "molecules": ["HfCp(NMe₂)₃, (cyclopentadienyl)tris(dimethylamido)hafnium", "H₂O, water", "HNMe₂, dimethylamine"], "series": [{"series": "on α-cristobalite SiO₂(101) with 4.9 single silanols per nm²: first M(C₅H₅)(NMe₂)₃ binds at O–H and loses NMe₂ as HNMe₂; and in this step H₂O replaces the grafted group's NMe₂ with OH, releasing HNMe₂, helped by one H₂O from the gas, which passes the proton on", "what_changes": "the central atom M", "here": "Hf"}, {"series": "on α-cristobalite SiO₂(101) with 4.9 single silanols per nm²: first a precursor of Hf binds at O–H and loses NMe₂ as HNMe₂; and in this step H₂O replaces the grafted group's NMe₂ with OH, releasing HNMe₂, helped by one H₂O from the gas, which passes the proton on", "what_changes": "the rest of the precursor", "here": "HfCp(NMe₂)₃"}, {"series": "on α-cristobalite SiO₂(101) with 4.9 single silanols per nm²: first HfCp(NMe₂)₃ binds at O–H and loses NMe₂ as HNMe₂; and in this step H₂O replaces the grafted group's NMe₂ with OH, releasing HNMe₂, with or without a helper, whose own adsorption counts in energies from the gas", "what_changes": "the helping molecule", "here": "one H₂O from the gas, which passes the proton on"}], "method": {"slab": "The slab was cut from the bulk crystal, with two sheets of tetrahedra. Its lowest layers are held at the bulk's places, and their cut bonds are capped with H. Its top was annealed with the learned potential PET-MAD-S 1.6, and r²SCAN+rVV10 then chose among several forms. The cell has r²SCAN+rVV10's own lattice constants. For this record DFT relaxed all but the 40 held atoms of the slab's 140 (HfSi₃₂C₉H₃₂N₂O₆₄), in a periodic cell of 12.86 by 12.86 Å at 99° (1.63 nm²) that is 27.5 Å high.", "dft": "Plane-wave PAW DFT in our DFT code, with a cutoff of 540 eV (around which the plane waves fade out), the Γ point alone, Gaussian smearing of 0.01 eV and a dipole correction. Each gas is one molecule in a box, at the same cutoff. Structures were converged on r²SCAN+rVV10's own forces, to 0.03 eV/Å unless a doubt says otherwise, by our optimiser, in which a learned potential only chooses the next point. Each energy is then a single point with a search for lower electronic states, magnetic ones included. The values in HSE06-D3(BJ), rev-vdW-DF2, RPBE and ωB97M-V are such single points on r²SCAN+rVV10's structures, and not those methods' own minima or saddles. RPBE has no dispersion term, so can put a state that dispersion binds, as it does a large adsorbed molecule, far too high.", "search": "Paths were searched with the potential PET-MAD (PET-MAD-S 1.6, learned from r²SCAN without spin), with D3(BJ) added. From 2 choices of reacting atoms it relaxed 224 poses with the bonds half made, tried to climb from 32 of them to saddles, and drove the bonds from 20 other starts, and found 36 paths, repeats included. A second learned potential made 169 further searches for saddles and relaxed 200 poses of the adsorbed gas. 5 of the lowest paths were then tried in DFT. The record gives one that runs downhill from the gas if there is one, and otherwise the lowest, preferring those without side reactions. Each saddle has a negative curvature in DFT, and was followed down on both sides. A lower path, or another reaction altogether, may exist. Any barrier between the gas and the path's start wasn't searched for in DFT.", "zero_point_terms": "They are harmonic, from the vibrations of 16 atoms at and around the reacting bonds, with all the others held. Each is for r²SCAN+rVV10's own states, and needn't suit a method whose value is between others.", "warnings": "The optimiser's points go through the program's interface for dynamics, which can warn of a trajectory's energy whenever the search jumps to an unrelated structure. A real change of electronic state at a given structure shows against its single point, and is then listed as a doubt."}, "known_errors": ["This sort of step missed our check against measurements. Against 4 measured apparent activation energies, of silanes with silica's OH and of water with Al–CH₃, with zero-point terms added, r²SCAN+rVV10 was off by 0.27 eV on average (31% of their mean size), and too low in 2. On the same structures the error was 0.26 eV (30%) in HSE06-D3(BJ), 0.28 eV (33%) in rev-vdW-DF2, 0.48 eV (56%) in RPBE. Of 5 differences over 0.3 eV between those cases, r²SCAN+rVV10 had the right sign in 3, and was off by 0.45 eV (55%) on average. One reference was measured in supercritical CO₂, and one is our slope through two measured rates. No barrier of a metal precursor, or on a nitride, was checked. As a rough test of energies, one molecule's ligand exchanges in r²SCAN+rVV10 released this share of a whole cycle's measured heat, which includes the film's condensation: 72% for Al₂O₃.", "In 97 random steps of this kind, searched with one potential, a second search with twice the tries found a path more than 0.1 eV lower, or one with no barrier, in 16, where barriers averaged 0.9 eV. Three slower ones hadn't ended, and neither search can find a mechanism that wasn't among its routes.", "On our structures, mostly of non-metals, VASP's single points repeated 133 of r²SCAN+rVV10's barriers to 0.008 eV on average (1% of their mean size), and 159 reaction energies to 0.012 eV (1%). A finer k-mesh moved such values by under 0.01 eV on average (under 1%), and by 0.17 eV at most.", "Energies are electronic ones, extrapolated to no smearing, with no zero-point, thermal or entropy terms and no spin–orbit coupling. They hold for this slab and coverage, and the slab's size wasn't varied for this case."], "reacting_bonds": {"site_and_mechanism": "at the grafted Hf, with H₂O passing the proton on", "bonds_to_form": ["H142–O144", "H145–N133", "Hf112–O141"], "bonds_to_break": ["O144–H145", "O141–H142"], "bonds_free_to_break_or_stay": ["Hf112–N133"]}, "outcome": "One saddle was found on the path. The path's largest rise is from the path's end to the products apart.", "values": [{"quantity": "barrier", "definition": "The energy of the saddle less that of the adsorbed complex. The path itself starts 0.03 eV above the latter, and no barrier between those two was calculated.", "eV": null}, {"quantity": "saddle's energy from the gas", "definition": "The energy of the saddle less that of the reactants apart. It's negative where the saddle lies below the gas's level.", "eV": {"r²SCAN+rVV10": -0.65, "HSE06-D3(BJ)": -0.42, "rev-vdW-DF2": -0.46, "RPBE": 0.65, "ωB97M-V": -0.47}, "agreement": "The slab's 4 methods with dispersion agree on the sign, and span 0.23 eV, or 35% of r²SCAN+rVV10's value. RPBE, without dispersion, has the opposite sign to r²SCAN+rVV10.", "zero_point_term_to_add_eV": {"r²SCAN+rVV10": 0.1}}, {"quantity": "reverse barrier", "definition": "The energy of the saddle less that of the path's end.", "eV": {"r²SCAN+rVV10": 0.84, "HSE06-D3(BJ)": 0.89, "rev-vdW-DF2": 0.81, "RPBE": 0.93, "ωB97M-V": 1.02}, "agreement": "The slab's 4 methods with dispersion span 0.21 eV, or 25% of r²SCAN+rVV10's value.", "zero_point_term_to_add_eV": {"r²SCAN+rVV10": -0.17}}, {"quantity": "largest rise", "definition": "Each method's own largest rise from one state to a later one, between the reactants and the products, among the states that it calculated. In r²SCAN+rVV10 it's from the path's end to the products apart.", "eV": null}, {"quantity": "adsorption energy", "definition": "The energy of the adsorbed complex less that of the reactants apart. It's negative where the gas binds, before it reacts. Only places near the reacting sites were searched.", "eV": null}, {"quantity": "reaction energy", "definition": "The energy of the products apart less that of the reactants apart. It's negative where the step releases energy. The surface after was relaxed from this path's end, and may not be in its lowest form.", "eV": {"r²SCAN+rVV10": -0.51, "HSE06-D3(BJ)": -0.51, "rev-vdW-DF2": -0.52, "RPBE": -0.98, "ωB97M-V": -0.5}, "agreement": "The slab's 4 methods with dispersion agree on the sign, and span 0.02 eV, or 4% of r²SCAN+rVV10's value. RPBE, without dispersion, has the same sign as r²SCAN+rVV10.", "zero_point_term_to_add_eV": {"r²SCAN+rVV10": 0.04}}, {"quantity": "reaction energy to the lowest product found", "definition": "The same equation's energy, to the lowest product of a separate search over sites and conformers, which a learned potential proposed and DFT relaxed. No path to that product was calculated. This case's series take this value. Its route or site, before it relaxed: at the grafted Hf, with H₂O passing the proton on. In it Hf112 is bonded to O98, O141, N124, C114, C113, C115, C116 and C117; O141 is bonded to H143 and Hf112.", "eV": {"r²SCAN+rVV10": -0.62, "HSE06-D3(BJ)": -0.6, "rev-vdW-DF2": -0.58, "RPBE": -0.98, "ωB97M-V": -0.61}, "agreement": "The slab's 4 methods with dispersion agree on the sign, and span 0.04 eV, or 6% of r²SCAN+rVV10's value. RPBE, without dispersion, has the same sign as r²SCAN+rVV10."}, {"quantity": "reaction energy before anything leaves", "definition": "The energy of the path's end less that of the reactants apart.", "eV": {"r²SCAN+rVV10": -1.49, "HSE06-D3(BJ)": -1.32, "rev-vdW-DF2": -1.27, "RPBE": -0.28, "ωB97M-V": -1.49}, "agreement": "The slab's 4 methods with dispersion agree on the sign, and span 0.22 eV, or 15% of r²SCAN+rVV10's value. RPBE, without dispersion, has the same sign as r²SCAN+rVV10.", "zero_point_term_to_add_eV": {"r²SCAN+rVV10": 0.27}}, {"quantity": "desorption energy of what leaves", "definition": "The energy of the products apart less that of the path's end. It includes the surface's relaxation afterwards, and no barrier to it was searched for.", "eV": {"r²SCAN+rVV10": 0.98, "HSE06-D3(BJ)": 0.81, "rev-vdW-DF2": 0.76, "RPBE": -0.7, "ωB97M-V": 0.99}, "agreement": "The slab's 4 methods with dispersion agree on the sign, and span 0.23 eV, or 23% of r²SCAN+rVV10's value. RPBE, without dispersion, has the opposite sign to r²SCAN+rVV10.", "zero_point_term_to_add_eV": {"r²SCAN+rVV10": -0.23}}], "rate_constants": {"about": "log₁₀ of rates in s⁻¹ over one saddle at one site, by harmonic transition-state theory. Each takes its method's energies, and r²SCAN+rVV10's quantum vibrations of the atoms that the zero-point terms cover, with those under 50 cm⁻¹ raised to that. The spread is that of the methods with dispersion. It isn't the whole error, since tunnelling, other paths, anharmonic motion and the other atoms' entropy are left out. None is given where a barrier is too low for the theory, or from a molecule that the method binds by under 3kT. They haven't been checked against measurements, and aren't rates of growth or etching.", "tables": [{"of": "Backwards from the path's end over the saddle. The molecule can desorb instead, so this doesn't rank gases by how readily they react.", "rates": [{"celsius": 100, "log10_per_second": {"r²SCAN+rVV10": 3.3, "HSE06-D3(BJ)": 2.5, "rev-vdW-DF2": 3.6, "RPBE": null, "ωB97M-V": 0.8}, "spread_in_decades": 2.8}, {"celsius": 200, "log10_per_second": {"r²SCAN+rVV10": 5.2, "HSE06-D3(BJ)": 4.6, "rev-vdW-DF2": 5.5, "RPBE": null, "ωB97M-V": 3.2}, "spread_in_decades": 2.3}, {"celsius": 300, "log10_per_second": {"r²SCAN+rVV10": 6.4, "HSE06-D3(BJ)": 5.9, "rev-vdW-DF2": 6.7, "RPBE": null, "ωB97M-V": 4.8}, "spread_in_decades": 1.9}, {"celsius": 400, "log10_per_second": {"r²SCAN+rVV10": 7.3, "HSE06-D3(BJ)": 6.9, "rev-vdW-DF2": 7.5, "RPBE": null, "ωB97M-V": 5.9}, "spread_in_decades": 1.6}]}]}, "states": {"about": "All of these are r²SCAN+rVV10's, unless a key names another method. An atom's number is its place in the cell, and a bonded neighbour is any atom within about 1.3 times the sum of the covalent radii, which at a saddle can be a mere contact. Energies count from the surface before the step, with any arriving gas far away. An imaginary wavenumber is from DFT's curvature along a direction that the optimiser's model gave, so its size is a lower limit. Stiff vibrations are the harmonic ones above 1300 cm⁻¹, of the atoms around the reacting bonds alone. A slab's gap and edges are those of the whole thin slab at its k-points, surface states and underside included, so they aren't the material's own. Where a molecule has no bound empty level, its LUMO is a state of its box. The dipole is the whole cell's, and is positive where its positive end is on top.", "in_order": [{"state": "the surface before the step", "is": "a minimum", "lengths_Å": {"Hf112–N133": 2.01}, "bonded_neighbours_Å": {"Hf112": "O98 1.98, N133 2.01, N124 2.10, C114 2.48, C113 2.48, C117 2.50, C115 2.51, C116 2.52, C134 2.80", "N133": "C132 1.44, C134 1.46, Hf112 2.01"}, "bader_charges_e": {"Hf112": 2.42, "N133": -1.25}, "gap_eV": {"r²SCAN+rVV10": 4.27, "HSE06-D3(BJ)": 5.05}, "band_edges_from_the_vacuum_eV": {"r²SCAN+rVV10": {"highest_filled": -5.33, "lowest_empty": -1.06}, "HSE06-D3(BJ)": {"highest_filled": -5.92, "lowest_empty": -0.87}}, "dipole_e_Å": 0.47}, {"state": "the first arriving gas", "is": "a molecule of H₂O", "lengths_Å": {"O141–H142": 0.96}, "stiff_vibrations_per_cm": [1642, 3811, 3913], "bonded_neighbours_Å": {"O141": "H142 0.96, H143 0.96", "H142": "O141 0.96"}, "bader_charges_e": {"O141": -1.13, "H142": 0.57}, "homo_lumo_gap_eV": {"r²SCAN+rVV10": 7.22, "HSE06-D3(BJ)": 7.97}}, {"state": "the second arriving gas", "is": "a molecule of H₂O", "lengths_Å": {"O144–H145": 0.96}, "stiff_vibrations_per_cm": [1642, 3811, 3913], "bonded_neighbours_Å": {"O144": "H145 0.96, H146 0.96", "H145": "O144 0.96"}, "bader_charges_e": {"O144": -1.13, "H145": 0.57}, "homo_lumo_gap_eV": {"r²SCAN+rVV10": 7.22, "HSE06-D3(BJ)": 7.97}}, {"state": "the adsorbed complex", "is": "a minimum off the path, the lowest that was found with the gas whole, which may lie at another site", "energy_eV": -0.7, "lengths_Å": {"H142–O144": 3.16, "O144–H145": 1.06, "O141–H142": 0.96, "O141–Hf112": 2.29, "H145–N133": 1.52}, "bonded_neighbours_Å": {"Hf112": "O98 2.00, O141 2.29, N133 2.14, N124 2.16, C113 2.48, C114 2.48, C115 2.53, C117 2.53, C116 2.55", "N133": "C132 1.46, C134 1.46, Hf112 2.14", "O141": "H142 0.96, H143 1.02, Hf112 2.29", "H142": "O141 0.96", "O144": "H146 0.96, H145 1.06", "H145": "O144 1.06"}, "bader_charges_e": {"Hf112": 2.49, "N133": -1.22, "O141": -1.26, "H142": 0.59, "O144": -1.21, "H145": 0.59, "sum over the atoms from the gas": -0.06}, "gap_eV": {"r²SCAN+rVV10": 4.06, "HSE06-D3(BJ)": 4.89}, "dipole_e_Å": 0.6}, {"state": "the path's start", "is": "a minimum", "energy_eV": -0.66, "lengths_Å": {"H142–O144": 1.55, "H145–N133": 1.55, "Hf112–O141": 2.3, "O144–H145": 1.05, "O141–H142": 1.01, "Hf112–N133": 2.12}}, {"state": "the saddle", "is": "a saddle", "energy_eV": -0.65, "lengths_Å": {"H142–O144": 1.44, "H145–N133": 1.39, "Hf112–O141": 2.26, "O144–H145": 1.13, "O141–H142": 1.05, "Hf112–N133": 2.16}, "angles_deg": {"H145–O144–H142": 80, "O141–H142–O144": 160, "O144–H145–N133": 167, "Hf112–N133–H145": 111, "H142–O141–Hf112": 117, "N133–Hf112–O141": 76}, "imaginary_wavenumber_per_cm": 383, "bonded_neighbours_Å": {"Hf112": "O98 2.01, O141 2.26, N133 2.16, N124 2.16, C114 2.48, C113 2.48, C115 2.53, C117 2.54, C116 2.55, C134 2.86", "N133": "C132 1.46, C134 1.47, Hf112 2.16", "O141": "H143 0.96, H142 1.05, Hf112 2.26", "H142": "O141 1.05", "O144": "H146 0.96, H145 1.13", "H145": "O144 1.13"}, "bader_charges_e": {"Hf112": 2.5, "N133": -1.22, "O141": -1.27, "H142": 0.66, "O144": -1.21, "H145": 0.58}, "gap_eV": {"r²SCAN+rVV10": 4.14, "HSE06-D3(BJ)": 5.09}, "dipole_e_Å": 0.49}, {"state": "the path's end", "is": "a minimum", "energy_eV": -1.49, "lengths_Å": {"H142–O144": 0.99, "H145–N133": 1.02, "Hf112–O141": 2.05, "O144–H145": 1.95, "O141–H142": 1.72, "Hf112–N133": 2.35}, "bonded_neighbours_Å": {"Hf112": "O98 2.02, O141 2.05, N124 2.17, N133 2.35, C114 2.48, C115 2.51, C113 2.51, C116 2.54, C117 2.54", "N133": "H145 1.02, C132 1.48, C134 1.48, Hf112 2.35", "O141": "H143 0.96, Hf112 2.05", "H142": "O144 0.99", "O144": "H146 0.96, H142 0.99", "H145": "N133 1.02"}, "bader_charges_e": {"Hf112": 2.52, "N133": -1.13, "O141": -1.26, "H142": 0.62, "O144": -1.21, "H145": 0.43}, "gap_eV": {"r²SCAN+rVV10": 4.09, "HSE06-D3(BJ)": 5.08}, "dipole_e_Å": 0.49}, {"state": "the surface after the step", "is": "a minimum", "lengths_Å": {"Hf112–O141": 1.91}, "stiff_vibrations_per_cm": [3937], "bonded_neighbours_Å": {"Hf112": "O141 1.91, O98 1.95, N124 2.08, C116 2.50, C115 2.50, C117 2.51, C114 2.52, C113 2.53", "O141": "H143 0.95, Hf112 1.91"}, "bader_charges_e": {"Hf112": 2.5, "O141": -1.26}, "gap_eV": {"r²SCAN+rVV10": 4.44, "HSE06-D3(BJ)": 5.33}, "band_edges_from_the_vacuum_eV": {"r²SCAN+rVV10": {"highest_filled": -5.59, "lowest_empty": -1.14}, "HSE06-D3(BJ)": {"highest_filled": -6.19, "lowest_empty": -0.86}}, "dipole_e_Å": 0.52}, {"state": "the first leaving gas", "is": "a molecule of C₂H₇N", "lengths_Å": {"H145–N133": 1.01}, "bonded_neighbours_Å": {"N133": "H145 1.01, C132 1.45, C134 1.45", "H145": "N133 1.01"}, "bader_charges_e": {"N133": -1.03, "H145": 0.34}, "homo_lumo_gap_eV": {"r²SCAN+rVV10": 5.15, "HSE06-D3(BJ)": 5.6}}, {"state": "the second leaving gas", "is": "a molecule of H₂O", "lengths_Å": {"H142–O144": 0.96}, "stiff_vibrations_per_cm": [1642, 3811, 3913], "bonded_neighbours_Å": {"H142": "O144 0.96", "O144": "H146 0.96, H142 0.96"}, "bader_charges_e": {"H142": 0.57, "O144": -1.13}, "homo_lumo_gap_eV": {"r²SCAN+rVV10": 7.22, "HSE06-D3(BJ)": 7.97}}]}, "structures": {"about": "Positions in Å of the reacting groups and the atoms that hold them, with the vacuum along +z. The slab is periodic in its plane, so two bonded atoms may be printed a cell apart. The minima and saddles are r²SCAN+rVV10's.", "the path's start": "Hf112 1.17 11.25 16.03; C132 -1.31 9.28 15.50; N133 -0.83 10.53 16.09; C134 -1.58 11.68 15.59; H135 -1.04 9.16 14.45; H136 -0.89 8.43 16.05; H137 -2.40 9.22 15.57; H138 -1.14 12.62 15.95; H139 -2.62 11.67 15.94; H140 -1.60 11.73 14.50; O141 0.40 11.95 18.08; H142 -0.41 11.48 18.47; H143 0.40 12.87 18.34; O144 -1.69 10.61 18.52; H145 -1.39 10.43 17.53; H146 -1.67 9.77 18.99", "the saddle": "Hf112 1.17 11.25 16.04; C132 -1.29 9.26 15.47; N133 -0.86 10.52 16.09; C134 -1.61 11.66 15.57; H135 -0.97 9.17 14.42; H136 -0.88 8.42 16.03; H137 -2.38 9.19 15.49; H138 -1.25 12.59 16.02; H139 -2.68 11.58 15.82; H140 -1.52 11.77 14.49; O141 0.37 11.94 18.04; H142 -0.46 11.43 18.42; H143 0.36 12.86 18.31; O144 -1.65 10.62 18.46; H145 -1.33 10.43 17.40; H146 -1.59 9.80 18.96", "the path's end": "Hf112 1.15 11.33 16.08; C132 -1.15 9.02 15.27; N133 -0.96 10.29 15.99; C134 -1.91 11.33 15.53; H135 -0.76 9.09 14.26; H136 -0.63 8.23 15.80; H137 -2.21 8.77 15.22; H138 -1.91 12.15 16.24; H139 -2.92 10.92 15.44; H140 -1.61 11.70 14.55; O141 0.01 12.05 17.63; H142 -1.04 11.10 18.60; H143 0.38 12.76 18.16; O144 -1.69 10.39 18.83; H145 -1.20 10.11 16.97; H146 -1.40 10.02 19.66"}, "run_times": ["search for the lowest product with the learned potential PET-MAD and D3(BJ), 2 runs (146 to 150 atoms): 647 to 650 s each on 16 vCPUs (AMD EPYC, Intel Xeon).", "first guesses at the step's saddles with the learned potential PET-MAD and D3(BJ), 2 runs (146 to 150 atoms): 397 to 430 s each on 16 vCPUs (AMD EPYC, Intel Xeon).", "relaxations with a learned potential, and not DFT, 3 runs (133 to 146 atoms): 22 to 51 s each on one shared H100.", "checks of the proposed structures with the learned potential PET-MAD and D3(BJ), 3 runs (146 to 150 atoms): 74 to 2,253 s each on 8 vCPUs (AMD EPYC, Intel Xeon).", "r²SCAN+rVV10 relaxation in our DFT code, with the learned potential PET-MAD choosing the steps, 16 runs (112 to 146 atoms): 32 to 255 s each on 16 vCPUs (AMD EPYC).", "r²SCAN+rVV10 single point in our DFT code, with a search for lower electronic states, 19 runs (112 to 146 atoms): 43 to 403 s each on 16 vCPUs (AMD EPYC, Intel Xeon).", "r²SCAN+rVV10 relaxation of a molecule in our DFT code, with the learned potential PET-MAD choosing the steps (38 atoms): 103 s on 16 vCPUs (AMD EPYC).", "r²SCAN+rVV10 single point of a molecule in our DFT code, with a search for lower electronic states (38 atoms): 48 s on 16 vCPUs (AMD EPYC).", "search for the step's paths with the learned potential PET-MAD and D3(BJ) (146 atoms): 10,810 s on 16 vCPUs (AMD EPYC).", "searches for saddles and their ends with a learned potential, and not DFT, 3 runs (146 atoms): 22 to 382 s each on one shared H100.", "turning groups about their bonds, with no energies: 2 s on 4 vCPUs (AMD EPYC).", "r²SCAN+rVV10 relaxation of a molecule in our DFT code, with the learned potential PET-MAD choosing the steps, 4 runs (3 to 10 atoms): 12 to 35 s each on 8 vCPUs (AMD EPYC, Intel Xeon).", "r²SCAN+rVV10 single point of a molecule in our DFT code, with a search for lower electronic states, 4 runs (3 to 10 atoms): 15 to 35 s each on 8 vCPUs (AMD EPYC, Intel Xeon).", "r²SCAN+rVV10 search for saddles and their ends in our DFT code, with the learned potential PET-MAD choosing the steps (146 atoms): 1,568 s on 16 vCPUs (AMD EPYC).", "rev-vdW-DF2 single point in our DFT code, with a search for lower electronic states, 2 runs (133 to 140 atoms): 67 to 69 s each on 16 vCPUs (AMD EPYC).", "RPBE single point in our DFT code, with a search for lower electronic states, 2 runs (133 to 140 atoms): 41 to 44 s each on 16 vCPUs (AMD EPYC).", "HSE06-D3(BJ) single point in our DFT code, with a search for lower electronic states, 2 runs (133 to 140 atoms): 14 s each on one H200.", "ωB97M-V single point in our DFT code, with a search for lower electronic states, 2 runs (133 to 140 atoms): 30 to 54 s each on one H200.", "rev-vdW-DF2 single point of a molecule in our DFT code, with a search for lower electronic states, 3 runs (3 to 10 atoms): 11 to 23 s each on 8 vCPUs (AMD EPYC).", "RPBE single point of a molecule in our DFT code, with a search for lower electronic states, 3 runs (3 to 10 atoms): 6 to 17 s each on 8 vCPUs (AMD EPYC).", "HSE06-D3(BJ) single point of a molecule in our DFT code, with a search for lower electronic states, 3 runs (3 to 10 atoms): 12 to 27 s each on 8 vCPUs (AMD EPYC).", "ωB97M-V single point of a molecule in our DFT code, with a search for lower electronic states, 3 runs (3 to 10 atoms): 34 to 93 s each on 8 vCPUs (AMD EPYC).", "rev-vdW-DF2 single points on 4 structures in our DFT code, with a search for lower electronic states (146 atoms): 291 s on 16 vCPUs (AMD EPYC).", "RPBE single points on 4 structures in our DFT code, with a search for lower electronic states (146 atoms): 195 s on 16 vCPUs (AMD EPYC).", "HSE06-D3(BJ) single points on 4 structures in our DFT code, with a search for lower electronic states (146 atoms): 55 s on one H200.", "ωB97M-V single points on 4 structures in our DFT code, with a search for lower electronic states (146 atoms): 116 s on one H200.", "r²SCAN+rVV10 force constants by finite differences in our DFT code, 5 runs (133 to 146 atoms): 180 to 1,126 s each on 16 vCPUs (AMD EPYC).", "r²SCAN+rVV10 force constants by finite differences in our DFT code, 3 runs (3 to 10 atoms): 35 to 305 s each on 8 vCPUs (AMD EPYC)."]}